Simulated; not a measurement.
{"formula": "Ti4TaRh5", "space_group": "P4/mmm", "property": "relaxed structure and formation energy", "method": {"name": "r²SCAN", "program": "dft", "known_error": "On alloys and other crystals with few anions or none in our tests, it missed measured formation enthalpies by 0.05 eV per atom and volumes by 1.5% on average. Its competing phases and elements may have used any of our builds. Put on one zero, their energies agreed within 0.13 meV per atom in nine of ten, but about one magnetic run in fifty ended in another state."}, "notes": ["A learned potential took the relaxation's first steps, and DFT finished it. No distortion of lower symmetry was looked for, except any that an order of spins or orbitals brings, so the crystal may be unstable against one.", "The values with spin–orbit coupling rest on a further run, with no atom moved and the spins started along c. All the others leave it out.", "The hull is built from a list of measured and predicted phases of these elements, in the same method. Most of those were relaxed by a learned potential and then loosely by DFT, which in a few left the potential's cell as it was.", "In our tests the cohesive energies of 22 transition metals missed by 0.4 eV per atom on average, and a compound carries its elements' errors in proportion.", "The states at the Fermi level are averaged over about 0.1 eV.", "A label such as Ti1 counts that element's sites, in the structure's order.", "The formation energy is relative to ω-Ti (lower in r²SCAN than its usual form), bcc Ta and fcc Rh.", "Our list of phases has no other structure of this formula, so none was compared."], "caution": "Some of these results are doubtful; see the notes after them.", "values": {"formation_energy_eV_per_atom": -0.739, "energy_above_hull_meV_per_atom": 36, "cohesive_energy_eV_per_atom": 6.13, "band_gap_eV": 0.0, "states_at_fermi_level_per_eV_per_atom": 0.69, "unenhanced_sommerfeld_coefficient_mJ_per_K2_per_mol_of_atoms": 1.64, "density_g_per_cm3": 9.88, "volume_Å3_per_atom": 14.9, "magnetic_order": "antiferromagnetic", "kind_of_order_is_decided_in_this_method": false, "net_moment_μB_per_formula_unit": 0.0, "formation_energy_with_spin_orbit_eV_per_atom": -0.738, "band_gap_with_spin_orbit_eV": 0.0, "states_at_fermi_level_with_spin_orbit_per_eV_per_atom": 0.69, "dimensions_of_bonding": 3, "is_polar": false, "nearest_neighbours_Å": {"Ti–Rh": 2.62, "Ta–Rh": 2.84}, "neighbours": {"Ti1": "8 Rh (4 at 2.62 and 4 at 2.63 Å) and 5 Ti (4 at 2.93 and 1 at 3.41 Å)", "Ti2": "8 Rh (4 at 2.69 and 4 at 2.74 Å) and 6 Ti (4 at 2.93, 1 at 3.41 and 1 at 3.44 Å)", "Ta": "8 Rh at 2.84 Å and 4 Ta at 2.93 Å [cuboctahedron]", "Rh1": "8 Ti at 2.69 Å and 4 Rh at 2.93 Å [cuboctahedron]", "Rh2": "4 Ti at 2.62 Å, 4 Ta at 2.84 Å and 4 Rh at 2.93 Å", "Rh3": "8 Ti (4 at 2.63 and 4 at 2.74 Å) and 4 Rh at 2.93 Å"}, "shortest_distances_of_other_pairs_Å": {"Ti–Ta": 3.54}, "lowest_mixture_of_other_formulas": [{"formula": "Ti5TaRh6", "space_group": "Immm", "share_of_atoms": 0.6, "formation_energy_eV_per_atom": -0.784, "structure_is_by_analogy": true}, {"formula": "Ti9Rh11", "space_group": "I4/m", "share_of_atoms": 0.333, "formation_energy_eV_per_atom": -0.842, "structure_is_from": "our own calculations"}, {"formula": "Ta3Rh", "space_group": "Pm-3n", "share_of_atoms": 0.067, "formation_energy_eV_per_atom": -0.364, "structure_is_by_analogy": true}], "energy_above_that_mixture_meV_per_atom": 36}, "structure": {"cell": {"a": 2.932, "c": 17.34}, "sites": [["Ti", "2g", 0, 0, 0.2044], ["Ti", "2g", 0, 0, 0.4009], ["Ta", "1a", 0, 0, 0], ["Rh", "1d", 0.5, 0.5, 0.5], ["Rh", "2h", 0.5, 0.5, 0.1122], ["Rh", "2h", 0.5, 0.5, 0.2976]], "relaxed_in": "r²SCAN", "before_relaxation": {"source": "a calculated one from the Alexandria database", "space_group": "P4/mmm", "cell": {"a": 2.934, "c": 17.605}, "sites": [["Ti", "2g", 0, 0, 0.2046], ["Ti", "2g", 0, 0, 0.4012], ["Ta", "1a", 0, 0, 0], ["Rh", "1d", 0.5, 0.5, 0.5], ["Rh", "2h", 0.5, 0.5, 0.1112], ["Rh", "2h", 0.5, 0.5, 0.3008]]}}, "notes_on_the_results": {"notes": ["The relaxed crystal is itself among the listed phases, one from Alexandria.", "The magnetic order is undecided, since the lowest states are too close to rank with confidence. DFT often gives a metal weak moments that the real one lacks, so this one's may not be real."]}, "run_times": {"relaxation_and_ground_state": ["The learned potential PET-MAD, first guess at the structure, which DFT may not use (10 atoms): 11 s on 4 vCPUs (AMD EPYC).", "r²SCAN single point, 16 runs (10 atoms): from 8 s (200 k-points, light settings) to 62 s (576 k-points, spin-polarised) on 4 vCPUs (AMD EPYC), summing to 5.1 min.", "r²SCAN single point (20 atoms, 144 k-points, spin-polarised, light settings): 16 s on 16 vCPUs (AMD EPYC).", "r²SCAN relaxation, 4 runs (10 atoms, spin-polarised): from 22 s (324 k-points, 6 steps) to 38 s (576 k-points, 5 steps) on 16 vCPUs (AMD EPYC), summing to 1.8 min.", "r²SCAN single point, 2 runs (20 atoms, 100 k-points, spin-polarised, light settings): 67 to 69 s each on 4 vCPUs (AMD EPYC).", "r²SCAN single point with band energies (10 atoms, 576 k-points, bands at 169 k-points, spin-polarised): 36 s on 16 vCPUs (AMD EPYC).", "r²SCAN single point with density of states (10 atoms, 162 k-points, 1,296-point k-mesh for the density of states, spin-polarised): 20 s on 16 vCPUs (AMD EPYC).", "r²SCAN+SOC single point with density of states (10 atoms, 162 k-points, 1,296-point k-mesh for the density of states): 50 s on 16 vCPUs (AMD EPYC).", "Together these used 92 vCPU-minutes."]}}